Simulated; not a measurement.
{"property": "XPS core-level shifts at a defect", "host": "cubic BN", "formula": "BN", "space_group": "F-43m", "defect": "O on a site of N next to S on a site of N", "symbol": "O_N–S_N(0)", "charge": 0, "series": ["Core-level shifts of S in cubic BN", "Core-level shifts of O in cubic BN", "Core-level shifts of the host's atoms around a guest on a site of N next to S on a site of N in cubic BN"], "method": "Every value is calculated by DFT, and not measured, in the plane-wave PAW program VASP 6.6.1. The cell has 216 sites, on a lattice from r²SCAN in our DFT code, with one mean-value k-point, a cutoff of 410 eV and the PAW files B_GW, N, O and S_GW. The start is the lowest state of this charge in an earlier search of many sites, shapes and spins, in r²SCAN and HSE06. Its relaxation is in the meta-GGA r²SCAN, as a closed shell. That state's bonds, charges and core levels are used to choose at most three atoms, within 5.5 Å of the defect. On that structure, r²SCAN, the screened hybrid HSE06 and the GGA PBEsol give each one's binding energy as the difference of two total energies (ΔSCF), without and with a whole core hole. Its electron leaves the cell, the valence electrons relax, and the atoms and the other core electrons are held. The hole has no spin, and there is no spin–orbit coupling. Such an energy holds a constant of the PAW file, so only its shift is given, from a reference in the same supercell. Our own code aligns each cell with the perfect one by its far atoms' core levels, and takes out the potential of a charged defect's images, as Kumagai and Oba's point charges (Phys. Rev. B 89, 195205) in the crystal's calculated static permittivity. Bader charges are from critic2, with the smooth valence density summed in the whole density's basins, so they can differ from all-electron ones. The warm-ups start from neutral atoms' density, which in a charged cell draws a harmless warning from VASP's mixer (BRMIX).", "definitions": "A positive shift is to a higher binding energy. It's that between two peaks of one sample, with one Fermi level, in the limit of few defects. A defect that moves the Fermi level also moves all the peaks together, which isn't counted. A charged defect's own potential is counted, with no screening by free carriers or by a nearby defect of the other sign. The initial-state part is from the Kohn–Sham core level in the ground state, and the screening part is the rest, which is negative where the electrons screen the hole better than at the reference. The final state is the one that an SCF with a closed shell reached, and there are no satellites, widths or intensities. Few atoms lie beside a dilute defect, so a shift doesn't show that its peak could be seen. A small v is a vacancy.", "lab_check": "This method missed its lab check, whose mark was a mean miss of 25%. On 36 shifts of a host's atom with one or two known bonds changed, r²SCAN's mean miss was 0.63 eV, or 56% of the measured shifts' mean size (59% in HSE06 and 52% in PBEsol). Of the 34 that were measured at 0.3 eV or more, it gave 33 the right sign and 1 almost no shift, but it gave the smaller shift of Si–H in silicon the wrong sign. All are lines of O, C, Si, Ge or As, so no metal's line was checked, and none was measured at a lone defect in a bulk crystal. They are of the same bond at a surface, at an interface or in a film, where its strain, screening and charge differ. Our shift was too large in 13 of the 14 where our defect was charged (mostly O–H), and too small in 15 of the 22 where it was neutral. On 6 shifts between two forms of a guest, mostly in heavily doped or implanted samples, r²SCAN's mean miss was 2.55 eV (89%), with every sign right. Most of that miss is from two shifts in SiO₂ between forms of opposite charge, which it made about 2.5 times too large.", "known_error": "In our tests in r²SCAN, a cell about twice as large moved 35 shifts at 16 charged defects by a mean 0.02 eV (1.5% of their mean size) and at most 0.08, and 12 shifts at 6 neutral ones by a mean 0.04 eV (6%) and at most 0.15, at a deep defect in silicon. A cutoff of 600 eV with harder PAW files for the light elements moved 20 shifts by a mean 0.01 eV (0.7%). Like atoms' core levels in the perfect cells differ by up to 0.04 eV, and mostly by under 0.01, so a shift of under 0.1 eV means little. Searching 61 defects again, with three times the random moves, found a lower state at 7 of their 183 stable charges (4%).", "notes": ["In our tests on a few gas molecules, the frozen core of this PAW file for S made S 2p shifts about 6% larger than all-electron ΔSCF's in PySCF.", "In our test on one pair of gas molecules, the frozen core of this PAW file for B made the B 1s shift 7% larger than all-electron ΔSCF's in PySCF."], "lines": [{"line": "S 2p", "atom": "S1", "which": "the defect's own S", "neighbours_in_r²SCAN": "4 B at 1.80 to 1.92 Å", "against": "the line of S_N(+1) in the same crystal", "shift_eV": {"r²SCAN": -0.82, "HSE06": -0.81, "PBEsol": -0.81}, "agreement_between_methods": "The three methods agree on the sign. They span 0.01 eV, or 1% of their mean size.", "parts_in_r²SCAN_eV": {"initial_state": -0.72, "screening": -0.1}, "alignment_and_images_included_in_r²SCAN_eV": -0.51, "reference_sites_in_r²SCAN": [{"neighbours": "4 B at 1.78 Å", "Bader_charge_e": -1.38}]}, {"line": "O 1s", "atom": "O2", "which": "the defect's own O", "neighbours_in_r²SCAN": "3 B at 1.46 to 1.58 Å", "against": "the line of O_N(+1) in the same crystal", "shift_eV": {"r²SCAN": -2.42, "HSE06": -2.48, "PBEsol": -2.4}, "agreement_between_methods": "The three methods agree on the sign. They span 0.08 eV, or 3% of their mean size.", "parts_in_r²SCAN_eV": {"initial_state": -2.78, "screening": 0.36}, "alignment_and_images_included_in_r²SCAN_eV": -0.4, "reference_sites_in_r²SCAN": [{"neighbours": "4 B at 1.65 Å", "Bader_charge_e": -1.56}]}, {"line": "B 1s", "atom": "B9", "which": "the B whose bonds the defect changes most, or one of several such, which is on or near a site of its own, 1.9 Å from the nearest part of the defect", "neighbours_in_r²SCAN": "2 N at 1.51 Å, 1 B at 1.68 Å and 1 S at 1.92 Å", "against": "the line of B in the perfect crystal", "shift_eV": {"r²SCAN": -1.83, "HSE06": -1.82, "PBEsol": -1.69}, "agreement_between_methods": "The three methods agree on the sign. They span 0.14 eV, or 8% of their mean size.", "parts_in_r²SCAN_eV": {"initial_state": -1.43, "screening": -0.4}, "alignment_and_images_included_in_r²SCAN_eV": 0.12, "reference_sites_in_r²SCAN": [{"neighbours": "4 N at 1.56 Å", "Bader_charge_e": 2.19}]}], "structure_in_r²SCAN": {"shape": "One S lies on a 4-fold site of N, with 4 B at 1.80 to 1.92 Å. One O lies 0.43 Å from a 4-fold site of N, with 3 B at 1.46 to 1.58 Å. Those two atoms are 2.65 Å apart. Of the host's other atoms, these have drawn together: B–B from 2.55 to 1.68 Å. Of the host's other atoms, these have drawn apart: N–B from 1.56 to 2.33 Å.", "largest_force_eV_per_Å": 0.02, "triplet_above_the_closed_shell_at_this_structure_and_k_point_eV": 3.92, "nearest_and_most_shifted_atoms": {"columns": "atom, x, y and z (Å from the defect's middle), and initial-state shift (eV; B 1s, N 1s, O 1s and S 2p) from its own site in the perfect crystal, or for one of the defect's own atoms from its reference", "rows": ["S1 0.219 0.923 -0.923 -0.72", "O2 -0.219 -0.923 0.923 -2.78", "B3 -0.864 0.104 1.735 +0.52", "B4 -0.864 -1.735 -0.104 +0.52", "B5 1.292 -1.242 1.242 -0.82", "B6 -0.858 2.027 0.004 +0.28", "B7 -0.858 -0.004 -2.027 +0.28", "B8 1.179 2.024 -2.024 +0.29", "B9 1.530 -0.064 0.065 -1.43", "N10 -1.724 -0.778 2.627 -0.25", "N11 -1.724 -2.627 0.778 -0.25", "N12 0.062 -2.642 2.642 -2.25", "N13 -1.720 1.039 0.817 +0.34", "N14 -1.720 -0.816 -1.039 +0.34", "N15 0.142 1.010 2.545 +0.28", "N16 0.142 -2.545 -1.009 +0.27", "B17 -0.756 -1.719 3.474 -0.58", "B18 -0.756 -3.474 1.719 -0.58", "B19 1.001 -3.455 3.455 -0.65"]}, "references": {"O_N(+1)": "One O lies on a 4-fold site of N, with 4 B at 1.65 Å.", "S_N(+1)": "One S lies on a 4-fold site of N, with 4 B at 1.78 Å."}, "primitive_cell_Å": ["1.8049 -1.8049 0.0000", "-1.8049 0.0000 -1.8049", "1.8049 1.8049 0.0000"], "supercell_matrix": [[-3, 0, 3], [-3, 0, -3], [-3, -6, -3]], "nearest_image_Å": 10.8}, "run_times": ["r²SCAN relaxation in VASP, with core levels and a triplet's single point, 3 runs (216 atoms): 294 to 390 s each on 16 vCPUs (AMD EPYC).", "r²SCAN relaxation of the perfect cell in VASP, with core levels (216 atoms): 154 s on 16 vCPUs (AMD EPYC).", "r²SCAN single point in VASP, and its Bader charges in critic2, 4 runs (216 atoms): 102 to 168 s each on 16 vCPUs (AMD EPYC, Intel Xeon).", "r²SCAN single points without a core hole and with each, in VASP, from a semilocal warm-up, 5 runs (216 atoms): 161 to 497 s each on 16 vCPUs (AMD EPYC, Intel Xeon).", "HSE06 single point without a core hole, in VASP, from a semilocal warm-up, 4 runs (216 atoms): 336 to 628 s each on 16 vCPUs (AMD EPYC, Intel Xeon).", "HSE06 single point with a core hole, in VASP, from a semilocal warm-up, 7 runs (216 atoms): 319 to 625 s each on 16 vCPUs (AMD EPYC, Intel Xeon).", "PBEsol single points without a core hole and with each, in VASP, from a semilocal warm-up, 5 runs (216 atoms): 98 to 327 s each on 16 vCPUs (AMD EPYC, Intel Xeon).", "PBEsol single point without a core hole, in VASP, from a semilocal warm-up (216 atoms): 150 s on 16 vCPUs (AMD EPYC)."]}